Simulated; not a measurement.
{"formula": "LaNb(PO4)2(SO4)", "space_group": "Cc", "property": "band gap", "method": {"name": "HSE06, without phonons or spin–orbit coupling, but for the values that name the coupling", "program": "dft"}, "notes": ["Coordinates of k are in the reciprocal axes of the conventional cell."], "caution": "The crystal's structure or ground state is in some doubt; see the notes after the results.", "structure": {"cell": {"a": 15.672, "b": 9.022, "c": 9.307, "beta": 124.98}, "sites": [["La", "4a", -0.006, 0.2481, -0.0089], ["Nb", "4a", 0.2193, 0.2609, 0.6654], ["P", "4a", 0.1425, 0.4775, 0.8586], ["P", "4a", 0.4691, 0.345, 0.855], ["S", "4a", 0.2398, 0.0687, 0.3648], ["O", "4a", 0.0633, 0.4369, 0.2004], ["O", "4a", 0.0672, 0.2406, 0.5092], ["O", "4a", 0.1005, 0.3615, 0.9171], ["O", "4a", 0.1699, 0.1606, 0.2137], ["O", "4a", 0.216, 0.4124, 0.5152], ["O", "4a", 0.2172, 0.3983, 0.8187], ["O", "4a", 0.217, 0.092, 0.8142], ["O", "4a", 0.2229, 0.0914, 0.506], ["O", "4a", 0.3478, 0.097, 0.431], ["O", "4a", 0.3704, 0.2532, 0.8091], ["O", "4a", 0.4635, 0.5039, 0.4166], ["O", "4a", 0.4717, 0.3477, 0.6971]], "relaxed_in": "r²SCAN", "starting_structure": "a calculated one from the Materials Project"}, "values": {"band_gap_eV": 4.02, "gap_type": "direct", "valence_top_at": "zone-boundary point k = (1, 0, 0)", "conduction_bottom_at": "zone-boundary point k = (1, 0, 0)", "least_direct_gap_eV": 4.02, "band_gap_with_spin_orbit_eV": 4.01}, "ground_state": {"method": "r²SCAN", "program": "dft", "energy_above_hull_meV_per_atom": 62, "band_gap_eV": 2.96, "magnetic_order": "none"}, "notes_on_the_results": {"notes": ["The gap with spin–orbit coupling is HSE06's, less the 0.01 eV that the coupling takes from the gap in r²SCAN on this structure.", "The remaining notes are on the crystal's structure and ground state.", "The crystal's relaxation moved far from the starting structure."], "on_the_method": {"known_error": "In our tests on 35 oxides of early transition metals to which it gave over 4 eV, HSE06's gap was always wider than the measured one, mostly an edge of absorption, by 1.0 eV on average."}}, "run_times": {"this_property": ["HSE06 single point with band energies (34 atoms, 16 k-points, bands at 3 k-points): 52 s on 16 vCPUs (AMD EPYC).", "r²SCAN+SOC single point with band energies (34 atoms, 16 k-points, with a search for the band edges over many further k-points): 2.4 min on 16 vCPUs (AMD EPYC).", "Together these used 53 vCPU-minutes.", "Of these, the runs added for a study of the band edges with spin–orbit coupling (methods run: r²SCAN+SOC) used 39 vCPU-minutes.", "A calculation may also rest on runs that weren't added for it."]}}